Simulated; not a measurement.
{"formula": "Bi2Ge2Te5", "space_group": "R3m", "property": "spontaneous polarisation and its reversal", "method": {"name": "r²SCAN+rVV10, with a search for a non-polar structure from which the Berry phase could be followed, at 0 K", "program": "The DFT code, with our own scripts for that search", "known_error": "The error of these figures isn't known, since our tests against measurement counted no such run."}, "notes": ["Of two far references that were found, DFT was given only the one that a learned potential, PET-OMat, chose after relaxing each itself. No value here is the potential's.", "References were sought only in the crystal's primitive cell. An antipolar order that needs a larger cell wasn't tried, and could lie far lower, even below the crystal.", "The search can miss a real ferroelectric, as in our tests it did NaNO₂, which reverses by turning its groups.", "The values leave out spin–orbit coupling.", "The remaining notes are on the crystal's structure and ground state.", "Without spin–orbit coupling, the gap in r²SCAN+rVV10 of a compound of Pb, Bi or Po can be far wider than the real one, as it is in PbTe and Bi₂Te₃.", "With spin–orbit coupling a gap in r²SCAN+rVV10 is usually too narrow, so it needn't be nearer the real one than the gap without."], "caution": "Some of these results are doubtful; see the notes after them.", "structure": {"cell": {"a": 4.264, "c": 54.364}, "sites": [["Bi", "3a", 0, 0, 0], ["Bi", "3a", 0, 0, 0.4108], ["Ge", "3a", 0, 0, 0.1944], ["Ge", "3a", 0, 0, 0.5936], ["Te", "3a", 0, 0, 0.1099], ["Te", "3a", 0, 0, 0.2999], ["Te", "3a", 0, 0, 0.5025], ["Te", "3a", 0, 0, 0.7045], ["Te", "3a", 0, 0, 0.9013]], "relaxed_in": "r²SCAN+rVV10", "starting_structure": "a calculated one from the Alexandria database"}, "values": {"spontaneous_polarisation_μC_per_cm2": null, "switching_barrier_upper_bound_meV_per_atom": null, "polar_well_depth_upper_bound_meV_per_atom": null, "ideal_switching_field_upper_bound_MV_per_cm": null}, "ground_state": {"method": "r²SCAN+rVV10", "program": "dft", "energy_above_hull_meV_per_atom": 48, "magnetic_order": "none"}, "notes_on_the_results": {"notes": ["This run failed a check, so its figures are only in these notes, as calculated, and aren't given as values. The non-polar structure that was found is so distant that, without a firm path to it, it says little of the polar well.", "No polarisation or barrier is given. The reference is a non-polar structure halfway to the reversed crystal, but it has no gap, or one under 0.15 eV, in r²SCAN+rVV10 (whose gaps are usually too narrow). Each atom is taken straight to a nearby place of its kind in the reversed copy, so routes on which a group turns far, and most on which layers slide, aren't tried.", "Relaxed with its symmetry held, the reference has space group C2/m, and came out 118 meV per atom above the crystal.", "With its own axes and origin, it has a = 6.745 Å, b = 5.445 Å, c = 15.415 Å and beta = 91.19°, with Bi at 4i (0.3905, 0, 0.1222), Ge at 4i (0.3065, 0, 0.5894), Te at 2a (0, 0, 0), Te at 4i (0.2167, 0, 0.7795) and Te at 4i (0.2882, 0, 0.3966).", "The search found only far references, which take a large shear, or a shift of over 1.2 Å for some atom or 0.56 Å as a root mean square. A real crystal may well not switch by so long a route.", "The remaining notes are on the crystal's structure and ground state.", "Another structure of this formula, one from the Materials Project in space group P-3m1, lies 12 meV per atom below the crystal.", "Spin–orbit coupling takes the ground state's density of states at the Fermi level from 0.00 to 0.04 per eV per atom."]}, "run_times": {"this_property": ["The learned potential PET-OMat, screening of polarisation-switching paths (9 atoms, 2 paths): 15 s on 4 vCPUs (AMD EPYC).", "r²SCAN+rVV10 relaxation, 4 runs (9 atoms): from 23 s (144 k-points, 9 steps) to 35 s (324 k-points, 8 steps) on 16 vCPUs (AMD EPYC), summing to 2.0 min.", "r²SCAN+rVV10 single point (9 atoms, 324 k-points): 13 s on 16 vCPUs (AMD EPYC).", "Together these used 36 vCPU-minutes."]}}